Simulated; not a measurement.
{"step": "N2H4* → NH2NH* + H*", "covered_by": "hfac*, 3 in the cell, or 1.9 a nm²", "abbreviations": {"hfac": "hexafluoroacetylacetonate, C5HO2F6"}, "face": "Ir(111)", "about": "Part of a network of reactions for the thermal atomic layer deposition of Ir on itself. The slab was cut from the crystal at rev-vdW-DF2's lattice (a = 3.859 Å), and is 11.1 Å thick, with its lowest 67% of atoms held. In rev-vdW-DF2's tests of this slab with Cl, CO and an adatom, a finer k-mesh than the energies' moved an energy of adsorption by up to 0.02 eV (1.0%), a wider cell (where the site was the same) by 0.05 eV (2.3%), and more held layers by 0.06 eV (2.9%), where the percentages are of those energies' mean size.", "method": "Plane-wave PAW DFT in our DFT code. rev-vdW-DF2 made the structures and vibrations, from starts that learned potentials proposed, and r²SCAN+rVV10, optB88-vdW and RPBE are single points on those structures. optB88-vdW is close kin to rev-vdW-DF2, so their agreement shows little. RPBE has no dispersion, so it binds large fragments too weakly, to the slab and to each other. A star marks what is adsorbed. Energies are electronic, with no zero-point energy unless they say so. PET-MAD ran with D3 dispersion. The slab is Ir150, with its lowest 100 atoms held, in a cell of 1.61 nm² by 30 Å, with a dipole correction. Its k-mesh is 2×2 shifted for structures and 3×3 shifted for energies, which are extrapolated from a Gaussian smearing of 0.2 eV. Each energy had a search for lower electronic states. rev-vdW-DF2's also tested for a magnet, and the other methods have spin only where it found one. In a bond or a structure the slab's atoms are marked (s) and the layer's (l), and z is from the slab's highest atom under the layer alone. Atoms count as bonded within 1.22 times the sum of their covalent radii plus 0.1 Å, and hollows of different stacking aren't told apart. Wavenumbers are with the slab held still, so by the reduced mass the stretch of a bond to one of its atoms is too low, by up to about half where that atom is much the lighter. The layer is held still too, so the stretch of a heavy atom's bond to one of its light atoms can be several times too low. The layer's copies are spectators, and whatever the equation names is added to them. Every structure has that same count, which stay whole on the slab but are arranged anew, and its energy is taken against the layer alone, as its own search arranged it, which needn't be the lowest way. What is added can squeeze the spectators into the rest of a small cell, which can cost more than on a wide face at this coverage. Only a metal atom that is added, bare or in a complex, may bond to spectators, and not if one of its ligands is their like. Any other bond to one counts as another species, and so as another step. Whether such a layer would form, or last at a process's temperature, isn't tested here. Each reactant and product is at its lowest found, in a cell of its own with the whole layer.", "the_layer_alone_in_rev-vdW-DF2": {"copies_by_their_bonds": {"C to 1 Ir (×2); O to 1 Ir (×2)": 3}}, "search": "The learned potential PET-MAD began 18 scans and 40 guesses with the bonds half made, tried tops in 64 further arrangements of the spectators, and refined the lowest. DFT tried 3 of its lowest paths, and a lower one may exist. Moves between sites, of the spectators too, are taken to be faster than the step.", "known_errors": ["Against 15 barriers of small molecules on Ru, Rh, Ir and NiAl, derived from measurements (three are those of functionals that match molecular beams, one of them RPBE), the mean absolute error was 0.41 eV (46% of the mean size) in rev-vdW-DF2, 0.50 (55%) in r²SCAN+rVV10, 0.35 (39%) in optB88-vdW and 0.16 (18%) in RPBE. On average rev-vdW-DF2 put the 7 from the gas 0.56 eV (77%) too low, the 5 splittings on the surface 0.29 eV (31%) too low and the 3 recombinations 0.28 eV (22%) too high. In rev-vdW-DF2, 29 differences between them of over 0.2 eV (0.87 on average) were 58% off, and 86% had the right sign. So rev-vdW-DF2 missed our pass mark (0.2 eV and 25%, with differences under 50% off and 85% right in sign). RPBE met it. Trends between faces are barely tested. No measured case had a halogen, a precursor or a large ligand, or was on Mo or a silicide.", "That check is of clean faces. Among spectators only two values were checked, water's binding among O on Ru and CO's barrier to burning among O on Rh (with 0.44 of a layer, against the measured 0.5), and the mean absolute error was 0.18 eV (20% of the mean size) in rev-vdW-DF2, 0.33 (37%) in r²SCAN+rVV10, 0.18 (21%) in optB88-vdW and 0.27 (30%) in RPBE. These are too few for a pass.", "A lower arrangement may exist. A fragment that is no step's reactant has seldom had such a start.", "Of 161 random states and tops on covered faces, a search twice as long from another seed found one lower by over 0.1 eV for 29 (18%), by 1.12 eV at most, and only a higher one for 25. It found one for 1 of the 2 that had none.", "In 14 random cases with no spin in the narrower cells, VASP's r²SCAN+rVV10 gave the saddles' heights over their two ends within 0.008 eV of this program's on average (1.0% of their mean size), and 0.04 eV at worst."], "outcome": "The top is a saddle that was converged on DFT's forces, with a negative curvature along its mode. DFT relaxations from its two sides gave the structures before and after it. Those could stop at 0.05 eV/Å, so either may be a shelf and no true minimum.", "top_above_the_reactants_eV": {"covered": {"rev-vdW-DF2": 1.16, "r²SCAN+rVV10": 1.35, "optB88-vdW": 1.19, "RPBE": 0.91, "range": "0.44 eV, 38% of their mean size (0.19 eV without RPBE)"}, "clean": {"rev-vdW-DF2": 0.69, "r²SCAN+rVV10": 0.74, "optB88-vdW": 0.71, "RPBE": 0.72}}, "top_above_the_free_molecule_eV": {"covered": {"rev-vdW-DF2": -1.2, "r²SCAN+rVV10": -1.44, "optB88-vdW": -1.15, "RPBE": 0.09, "range": "1.53 eV, 158% of their mean size (0.29 eV without RPBE)", "signs": "differ, but only by RPBE's"}, "clean": {"rev-vdW-DF2": -1.04, "r²SCAN+rVV10": -1.26, "optB88-vdW": -0.93, "RPBE": -0.02}}, "top_above_the_products_eV": {"covered": {"rev-vdW-DF2": 1.06, "r²SCAN+rVV10": 1.17, "optB88-vdW": 1.06, "RPBE": 1.03, "range": "0.14 eV, 13% of their mean size (0.11 eV without RPBE)"}, "clean": {"rev-vdW-DF2": 1.02, "r²SCAN+rVV10": 1.14, "optB88-vdW": 1.01, "RPBE": 0.96}}, "reaction_energy_eV": {"covered": {"rev-vdW-DF2": 0.09, "r²SCAN+rVV10": 0.17, "optB88-vdW": 0.13, "RPBE": -0.12, "range": "0.29 eV, 227% of their mean size (0.08 eV without RPBE)", "signs": "differ, but only by RPBE's"}, "clean": {"rev-vdW-DF2": -0.33, "r²SCAN+rVV10": -0.4, "optB88-vdW": -0.3, "RPBE": -0.24}}, "rise_of_the_top_from_the_clean_face_eV": {"rev-vdW-DF2": -0.16, "r²SCAN+rVV10": -0.18, "optB88-vdW": -0.21, "RPBE": 0.1, "range": "0.31 eV, 191% of their mean size (0.05 eV without RPBE)", "signs": "differ, but only by RPBE's"}, "rates": {"about": "By transition-state theory, at kT/h over the highest in free energy of the top and the two sides, with no tunnelling, diffusion or count of equivalent paths. Where two fragments meet, a constant is per site, and is to be multiplied by both coverages. The adsorbate's atoms vibrate harmonically on a rigid slab, with imaginary modes and those under 50 cm⁻¹ raised to that, which understates the entropy of what is loosely bound. They leave out the layer's own vibrations and the entropy of its arrangements.", "°C": [200, 300, 400], "forward": {"rev-vdW-DF2_zero_point_change_to_the_top_eV": -0.23, "rev-vdW-DF2_prefactor_over_the_top_at_300_°C_per_s": "1.1e+13", "log10_rate_constant_per_s": {"rev-vdW-DF2": [3.1, 4.9, 6.2], "r²SCAN+rVV10": [1.0, 3.2, 4.7], "optB88-vdW": [2.7, 4.6, 5.9], "RPBE": [5.7, 7.0, 8.0], "range": [4.7, 3.8, 3.3], "range_without_RPBE": [2.1, 1.7, 1.5]}}, "backward": {"rev-vdW-DF2_zero_point_change_to_the_top_eV": -0.06, "rev-vdW-DF2_prefactor_over_the_top_at_300_°C_per_s": "8.3e+12", "log10_rate_constant_per_s": {"rev-vdW-DF2": [2.2, 4.1, 5.5], "r²SCAN+rVV10": [1.1, 3.2, 4.6], "optB88-vdW": [2.3, 4.2, 5.5], "RPBE": [2.6, 4.4, 5.7], "range": [1.5, 1.2, 1.1], "range_without_RPBE": [1.2, 1.0, 0.9]}}, "from_the_gas": {"about": "Of an ideal gas that is trapped at every collision, and then either leaves or takes this step, on 15 sites a nm². It assumes a free way to where the path begins, which may be a ready hole in the layer, so the real chance may be orders of magnitude lower.", "collisions_per_site_and_s_at_10_Pa": [14000.0, 13000.0, 12000.0], "log10_chance_per_collision_if_the_way_in_is_free": {"rev-vdW-DF2": [0.0, 0.0, 0.0], "r²SCAN+rVV10": [0.0, 0.0, 0.0], "optB88-vdW": [0.0, 0.0, 0.0], "RPBE": [-5.0, -4.9, -4.8], "range": [5.0, 4.9, 4.8], "range_without_RPBE": [0.0, 0.0, 0.0]}}}, "in_rev-vdW-DF2": {"apart": {"N2H4*": "N to 1 Ir (×2)", "H*": "H to 1 Ir", "NH2NH*": "N to 2 Ir; N to 1 Ir"}, "along_the_path": {"before": {"eV_against_the_top_on_the_structures_mesh": -0.91, "parting_N1–H3_Å": 1.03, "bonded": "N to 1 Ir (×2)"}, "top": {"eV_against_the_top_on_the_structures_mesh": 0.0, "parting_N1–H3_Å": 1.56, "bonded": "N to 1 Ir (×2); H to 1 Ir"}, "after": {"eV_against_the_top_on_the_structures_mesh": -0.4, "parting_N1–H3_Å": 2.72, "bonded": "N to 1 Ir (×2); H to 1 Ir"}}, "at_the_top": {"bonds_to_the_slab_Å": {"N1–Ir(s)": [2.07], "H3–Ir(s)": [1.71], "N4–Ir(s)": [2.13]}, "own_bonds_Å": {"N1–H2": 1.03, "N1–N4": 1.44, "N4–H5": 1.03, "N4–H6": 1.03}, "bader_charge_e": 0.13, "bader_charges_e": {"N1": -0.61, "H2": 0.41, "H3": 0.15, "N4": -0.66, "H5": 0.43, "H6": 0.41}, "work_function_eV": {"the_layer_alone": 6.14, "with_it": 5.71}, "wavenumbers_cm-1": "887i 192 247 335 422 501 647 679 801 923 1129 1202 1301 1322 1551 3279 3326 3365", "to_the_nearest_spectators_Å": ["H5–F(l) 2.03", "H2–F(l) 2.07", "H3–F(l) 2.75"], "structure_Å": "N1 0.00 0.00 1.90; H2 -0.53 0.39 2.69; H3 0.19 -1.48 1.44; N4 1.40 0.35 1.99; H5 1.52 1.27 2.43; H6 1.91 -0.36 2.53; Ir(s) -0.66 0.40 -0.03; Ir(s) 0.69 -2.01 -0.10; Ir(s) 2.06 0.40 -0.04; F(l) 2.45 2.83 3.34; F(l) -2.19 1.56 3.11; F(l) 0.49 -3.70 3.02"}}, "notes": ["Some of the clean face's values are from a cell of another width."], "doubts": ["The barrier to getting through the layer from the gas has no estimate here, and may be what limits this step."], "run_times": ["a search for a fragment's layers with the learned potential PET-MAD (234 atoms): 5,997 s on 16 vCPUs (AMD EPYC).", "anneals by molecular dynamics, and relaxations with a learned potential, and not DFT (192 atoms): 169 s on one shared H100.", "relaxations with a learned potential, and not DFT (192 atoms): 3 s on one shared H100.", "rev-vdW-DF2 relaxation of a slab in our DFT code, 4 runs (192 atoms): 476 to 725 s each on 16 vCPUs (AMD EPYC).", "a run of our DFT code that needed more memory, 3 runs (192 to 198 atoms): 308 to 481 s each on 16 vCPUs (AMD EPYC, Intel Xeon).", "a run of our DFT code that needed more memory (192 atoms): 1,212 s on 32 vCPUs (AMD EPYC).", "rev-vdW-DF2 single point on a slab in our DFT code, with a search for lower electronic states (192 atoms): 1,584 s on 60 vCPUs (Intel Xeon).", "a search for a fragment's poses with the learned potential PET-MAD (156 atoms): 227 s on 16 vCPUs (AMD EPYC).", "a search for a step's saddles with the learned potential PET-MAD, 2 runs (156 to 198 atoms): 801 to 3,301 s each on 16 vCPUs (AMD EPYC, Intel Xeon).", "a search for a fragment's poses among spectators with the learned potential PET-MAD (198 atoms): 1,125 s on 16 vCPUs (AMD EPYC).", "rev-vdW-DF2 search for a saddle and its ends in our DFT code, with the learned potential PET-MAD choosing the steps (198 atoms): 3,813 s on 16 vCPUs (AMD EPYC).", "rev-vdW-DF2 single point on a slab in our DFT code, with a search for lower electronic states, 2 runs (192 to 198 atoms): 951 to 1,171 s each on 32 vCPUs (AMD EPYC).", "r²SCAN+rVV10 single point on a slab in our DFT code, with a search for lower electronic states, 2 runs (192 to 198 atoms): 1,039 to 1,637 s each on 16 vCPUs (AMD EPYC, Intel Xeon).", "optB88-vdW single point on a slab in our DFT code, with a search for lower electronic states, 2 runs (192 to 198 atoms): 204 to 357 s each on 16 vCPUs (AMD EPYC).", "RPBE single point on a slab in our DFT code, with a search for lower electronic states, 2 runs (192 to 198 atoms): 238 to 304 s each on 16 vCPUs (AMD EPYC).", "rev-vdW-DF2 single point on a slab in our DFT code, with a search for lower electronic states (192 atoms): 203 s on 16 vCPUs (AMD EPYC).", "rev-vdW-DF2 force constants of an adsorbate by finite differences in our DFT code (198 atoms): 3,249 s on 16 vCPUs (Intel Xeon)."]}